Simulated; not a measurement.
{"material": "Al0.75Sc0.25N with Ca on 2.08% of the cation sites and Si on 2.08% of the cation sites, stress-free", "series": ["Al0.75Sc0.25N with 1 X on cation sites and 1 Si on cation sites, in a cell of 48 formula units, stress-free: the element X changes", "Al0.75Sc0.25N with 1 Ca on cation sites and 1 X on cation sites, in a cell of 48 formula units, stress-free: the element X changes", "Al0.75Sc0.25N with n Ca on cation sites and n Si on cation sites, in a cell of 48 formula units, stress-free: the number n changes"], "method": "Plane-wave PAW DFT in our DFT code, with static nuclei, in a neutral periodic cell of 48 formula units, Al34Sc12SiCaN48. Structures were searched with the learned potential PET-MAD, which also proposed the steps, and relaxed on r²SCAN+rVV10's forces at the k-point (¼, ¼, ¼). Values in r²SCAN, PBEsol and LDA are each relaxed again in that functional, on its own lattice, and HSE06's are single points on the r²SCAN+rVV10 structures. Energies, gaps and charges are taken on four k-points that include Γ, after a search for lower electronic states, which also tries spin in the main method, and in the others if the gap is narrow. A gap is between the last filled and the first empty level there, a defect's included. The smooth cutoff is centred at 570 eV, or 510 eV in HSE06. The cell's size and c/a are free, and it keeps its hexagonal shape. The cations are in one fixed quasi-random arrangement. Coordinations are Hoppe's effective ones, with their weighted bond lengths. The dopants' and vacancies' sites aren't searched again in the reversed state, so it can differ in energy. Uniform reversal is a climbing elastic band on which the columns of atoms along c are held in step. The atoms are otherwise free. A barrier is its top over the starting state. That top wasn't tested for a second unstable direction, so a lower way may lie beside it. The polarisation is half the charge that a reversal moves along c, by Berry phases. Those phases, and the images' and the reversed state's energies, are at (¼, ¼, ¼). The steepest slope is the field along c at which the band's own path would run downhill throughout. Nothing is relaxed in a field, so it only estimates the intrinsic coercive field. Real films switch by nuclei and moving walls, at lower fields. The free path holds no atoms, and its barrier depends on the cell's size. It was searched with PET-MAD, on which its way between the saddles rests. The other methods have only the saddle that is highest in the main one.", "known_errors": ["The checks against measurements give mean differences, for r²SCAN+rVV10 unless another method is named. Our marks were set beforehand. A value's is in brackets, and changes between compositions or stresses have to be within 50% of their size, with 80% going the right way.", "The polarisation, against the remanent one of AlScN, AlBN, AlYN, AlGdN, GaScN and ZnMgO films: 7% off on 15 values (mark 10%); the changes are 37% off; 6 of 6 go the right way. This met our marks.", "The steepest slope of a uniform reversal's energy against its polarisation, in stress-free cells, against alloy films' coercive fields: 4.0 times as large on 9 values (mark 50%). This missed our marks. In clamped AlScN it's 6 times. Films switch by nuclei and moving walls.", "That slope's relative changes, against those of coercive fields: the changes are 39% off; 12 of 14 go the right way. This met our marks.", "Barriers have no measured values. Other dopants weren't checked, nor the effects of vacancies.", "VASP's r²SCAN+rVV10 differs by 1% on 6 barriers (of 228 meV per formula unit on average).", "In undoped crystals, on 24 barriers (of 409 meV per formula unit on average), the differences from the RPA are 3% for r²SCAN+rVV10, 4% for r²SCAN, 8% for PBEsol, 4% for LDA and 2% for HSE06.", "The free path is searched twice, the second time harder, and the lower sound one is kept. ", "Our DFT code warns that the Berry phases' mesh is coarse, but 2×2×4 k-points changed 7 polarisations by 0.2% at most.", "Another quasi-random arrangement of the dopants changed 12 uniform barriers by 4% on average, and 19 meV per formula unit at most."], "starting_state": {"r²SCAN+rVV10": {"a_A": 3.226, "c_A": 5.021, "c_over_a": 1.556, "mean_u": 0.3903, "least_and_most_buckling_of_a_column_A": [0.34, 0.65], "volume_per_cation_site_A3": 22.63, "by_element": {"Al": {"coordination": 4.0, "bond_A": 1.902, "bader_charge_e": 2.49}, "Sc": {"coordination": 4.0, "bond_A": 2.073, "bader_charge_e": 1.88}, "Ca": {"coordination": 4.0, "bond_A": 2.239, "bader_charge_e": 1.42}, "Si": {"coordination": 4.0, "bond_A": 1.788, "bader_charge_e": 3.13}, "N": {"coordination": 3.7, "bond_A": 1.928, "bader_charge_e": -2.33}}}, "gap_eV": {"r²SCAN+rVV10": 3.81, "HSE06": 4.71}}, "uniform_reversal": {"by the layered hexagonal structure": {"motion": "Each buckled layer flattens, and buckles the other way.", "barrier_meV_per_formula_unit": {"r²SCAN+rVV10": 131.5, "r²SCAN": 141.0, "PBEsol": 97.2, "LDA": 91.4, "HSE06": 129.8}, "polarisation_uC_per_cm2": {"r²SCAN+rVV10": 117.3, "r²SCAN": 117.6, "PBEsol": 116.0, "LDA": 117.1}, "steepest_slope_as_a_field_there_and_back_MV_per_cm": {"r²SCAN+rVV10": [18.5, 17.3], "r²SCAN": [19.6, 18.6], "PBEsol": [14.5, 13.6], "LDA": [14.1, 13.1]}, "reversed_state's_energy_meV_per_formula_unit": {"r²SCAN+rVV10": 12.1, "r²SCAN": 11.8, "PBEsol": 10.5, "LDA": 11.1}, "r²SCAN+rVV10": {"anions'_mean_travel_against_the_cations_A": 1.105, "effective_charge_of_an_anion_over_that_travel_e": -3.0, "images": {"charge_switched_uC_per_cm2": [0.0, 7.5, 18.1, 33.5, 55.4, 85.1, 122.4, 152.2, 180.8, 202.0, 217.0, 227.1, 234.7], "energy_meV_per_formula_unit": [0.0, 9.2, 34.9, 73.8, 112.1, 128.2, 124.9, 131.1, 115.3, 79.4, 43.9, 20.8, 12.1], "largest_force_left_eV_per_A": 0.05}}, "top": {"r²SCAN+rVV10": {"a_A": 3.38, "c_A": 4.359, "c_over_a": 1.29, "mean_u": 0.5301, "least_and_most_buckling_of_a_column_A": [-0.15, -0.09], "volume_per_cation_site_A3": 21.57, "by_element": {"Al": {"coordination": 4.2, "bond_A": 1.948, "bader_charge_e": 2.51}, "Sc": {"coordination": 4.7, "bond_A": 2.099, "bader_charge_e": 1.88}, "Ca": {"coordination": 4.8, "bond_A": 2.22, "bader_charge_e": 1.39}, "Si": {"coordination": 4.0, "bond_A": 1.811, "bader_charge_e": 3.13}, "N": {"coordination": 4.2, "bond_A": 1.975, "bader_charge_e": -2.34}}}, "gap_eV": {"r²SCAN+rVV10": 2.37, "HSE06": 3.22}}}}, "lowest_free_path_found": {"search": "PET-MAD relaxed 10 paths, towards 1 reversed state. The one that was kept, by its r²SCAN+rVV10 top, began as the route by the layered hexagonal structure, taken by single columns. It has 22 high summits in PET-MAD, of which r²SCAN+rVV10 refined 1.", "barrier_meV_per_formula_unit": {"r²SCAN+rVV10": 73.6, "r²SCAN": 71.0, "PBEsol": 68.9, "LDA": 71.6, "HSE06": 69.6}, "r²SCAN+rVV10": {"barrier_eV_per_cell": 3.53, "barrier_over_the_lowest_uniform_one": 0.56, "columns_at_the_top": {"under a fifth of the way": 10, "on their way": 1, "over four fifths of the way": 13}}, "top": {"r²SCAN+rVV10": {"a_A": 3.238, "c_A": 5.052, "c_over_a": 1.56, "mean_u": 0.5178, "least_and_most_buckling_of_a_column_A": [-0.63, 0.67], "volume_per_cation_site_A3": 22.94, "by_element": {"Al": {"coordination": 3.9, "bond_A": 1.899, "bader_charge_e": 2.49}, "Sc": {"coordination": 4.0, "bond_A": 2.076, "bader_charge_e": 1.88}, "Ca": {"coordination": 3.9, "bond_A": 2.264, "bader_charge_e": 1.43}, "Si": {"coordination": 4.0, "bond_A": 1.786, "bader_charge_e": 3.14}, "N": {"coordination": 3.7, "bond_A": 1.926, "bader_charge_e": -2.33}}}, "gap_eV": {"r²SCAN+rVV10": 3.6, "HSE06": 4.43}}}, "changes": {"from": "AlN with Sc on 25% of the cation sites, stress-free", "the barrier to uniform reversal by the layered hexagonal structure, in meV per formula unit": {"r²SCAN+rVV10": 14.1, "r²SCAN": 14.2, "PBEsol": 11.8, "LDA": 11.6, "HSE06": 14.5, "methods_agree_on_the_sign": "yes"}, "the barrier on the lowest free path found, in meV per formula unit": {"r²SCAN+rVV10": -1.6, "r²SCAN": -2.2, "PBEsol": -2.5, "LDA": -1.8, "HSE06": -2.7, "methods_agree_on_the_sign": "too close to tell"}, "the polarisation that reverses by the layered hexagonal structure, in μC/cm²": {"r²SCAN+rVV10": 0.4, "r²SCAN": 0.3, "PBEsol": 0.4, "LDA": 0.5, "methods_agree_on_the_sign": "too close to tell"}}, "r²SCAN+rVV10_structure_at_the_top_by_the_layered_hexagonal_structure": {"cell_A": [[10.141, 0.0, 0.0], [0.0, 11.71, 0.0], [0.0, 0.0, 8.719]], "fractional_positions": {"Al": "0.9956 0.0048 0.9626; 0.1578 0.2503 0.9656; 0.9990 0.1641 0.2145; 0.1663 0.4064 0.2075; 0.9959 0.0035 0.4666; 0.1590 0.2495 0.4629; 0.9969 0.1684 0.7149; 0.1551 0.4113 0.7207; 0.9943 0.4942 0.9635; 0.1620 0.9256 0.2168; 0.0001 0.4953 0.4644; 0.1611 0.7551 0.4623; 0.9928 0.6650 0.7125; 0.1576 0.9197 0.7117; 0.3304 0.1706 0.2141; 0.4990 0.4155 0.2123; 0.5054 0.2502 0.4603; 0.3300 0.4973 0.9614; 0.5065 0.7456 0.9551; 0.5037 0.9194 0.2166; 0.5057 0.7524 0.4735; 0.5081 0.9160 0.7130; 0.8370 0.2514 0.9612; 0.6712 0.1637 0.2205; 0.6715 0.9999 0.4638; 0.8345 0.2445 0.4688; 0.6712 0.1658 0.7100; 0.6740 0.5030 0.9703; 0.8334 0.7501 0.9556; 0.8370 0.9226 0.2209; 0.6683 0.4999 0.4589; 0.8341 0.7550 0.4722; 0.6769 0.6677 0.7096; 0.8365 0.9196 0.7088", "Sc": "0.1571 0.7536 0.9674; 0.3319 0.9979 0.9675; 0.5067 0.2521 0.9755; 0.3345 0.9985 0.4660; 0.3299 0.1715 0.7168; 0.5093 0.4189 0.7199; 0.3370 0.6686 0.2175; 0.3267 0.4918 0.4675; 0.3302 0.6710 0.7152; 0.6748 0.9965 0.9686; 0.8330 0.4062 0.2237; 0.6668 0.6735 0.2199", "Ca": "0.9961 0.6639 0.2179", "Si": "0.8357 0.4166 0.7059", "N": "0.9990 0.0051 0.2321; 0.1623 0.2449 0.2278; 0.9986 0.1658 0.4843; 0.1514 0.4070 0.4880; 0.9961 0.0059 0.7296; 0.1506 0.2521 0.7343; 0.9949 0.1686 0.9775; 0.1609 0.4154 0.9732; 0.0095 0.4785 0.2346; 0.1755 0.7691 0.2345; 0.9994 0.6612 0.4935; 0.1520 0.9175 0.4817; 0.9871 0.4899 0.7264; 0.1515 0.7580 0.7251; 0.9838 0.6551 0.9586; 0.1521 0.9272 0.9810; 0.3357 0.0048 0.2278; 0.5039 0.2482 0.2323; 0.3321 0.1810 0.4740; 0.5130 0.4122 0.4777; 0.3337 0.9894 0.7262; 0.5140 0.2453 0.7292; 0.3222 0.1761 0.9849; 0.5043 0.4299 0.9809; 0.3296 0.4824 0.2242; 0.5007 0.7638 0.2394; 0.3327 0.6748 0.4793; 0.5149 0.9143 0.4837; 0.3193 0.4914 0.7335; 0.5158 0.7524 0.7238; 0.3428 0.6623 0.9755; 0.5037 0.9034 0.9800; 0.6678 0.0024 0.2347; 0.8353 0.2340 0.2397; 0.6684 0.1651 0.4801; 0.8311 0.4138 0.4883; 0.6722 0.0025 0.7245; 0.8329 0.2604 0.7226; 0.6836 0.1708 0.9838; 0.8327 0.4120 0.9722; 0.6578 0.4952 0.2300; 0.8241 0.7700 0.2434; 0.6686 0.6624 0.4862; 0.8354 0.9222 0.4827; 0.6941 0.5019 0.7322; 0.8332 0.7559 0.7183; 0.6712 0.6669 0.9707; 0.8479 0.9093 0.9800"}}, "run_times": ["one route's r²SCAN+rVV10 relaxations and elastic bands in our DFT code, with starts and steps from PET-MAD (96 atoms): 676 s on 8 vCPUs (AMD EPYC 9755).", "a search for paths with PET-MAD, and its r²SCAN+rVV10 saddles in our DFT code, 2 runs (96 atoms): 2,530 to 6,578 s each on 16 vCPUs (AMD EPYC 9755).", "r²SCAN+rVV10 single points in our DFT code, with a search for lower electronic states and Bader charges (96 atoms): 625 s on 8 vCPUs (AMD EPYC 9755).", "the phases, bands and saddle relaxed again in r²SCAN, in our DFT code, with steps from PET-MAD (96 atoms): 523 s on 8 vCPUs (AMD EPYC 9755).", "r²SCAN single points in our DFT code, with a search for lower electronic states (96 atoms): 331 s on 8 vCPUs (AMD EPYC 9755).", "the phases, bands and saddle relaxed again in PBEsol, in our DFT code, with steps from PET-MAD (96 atoms): 419 s on 8 vCPUs (AMD EPYC 9755).", "PBEsol single points in our DFT code, with a search for lower electronic states (96 atoms): 123 s on 8 vCPUs (AMD EPYC 9755).", "the phases, bands and saddle relaxed again in LDA, in our DFT code, with steps from PET-MAD (96 atoms): 346 s on 8 vCPUs (AMD EPYC 9755).", "LDA single points in our DFT code, with a search for lower electronic states (96 atoms): 61 s on 8 vCPUs (AMD EPYC 9755).", "HSE06 single points in our DFT code, with a search for lower electronic states (96 atoms): 36 s on one H100.", "r²SCAN+rVV10 single points in our DFT code, with a search for lower electronic states and Berry phases (96 atoms): 541 s on 8 vCPUs (AMD EPYC 9755).", "r²SCAN single points in our DFT code, with a search for lower electronic states and Berry phases (96 atoms): 545 s on 8 vCPUs (AMD EPYC 9755).", "PBEsol single points in our DFT code, with a search for lower electronic states and Berry phases (96 atoms): 110 s on 8 vCPUs (AMD EPYC 9755).", "LDA single points in our DFT code, with a search for lower electronic states and Berry phases (96 atoms): 116 s on 8 vCPUs (AMD EPYC 9755)."]}